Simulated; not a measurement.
{"series": "On ScF₃(100) at its sixfold site, Al(CH₃)₂L hands one L to one Sc atom, and leaves with one of the surface's halogen atoms", "what_changes": "the ligand L", "about": "These values are gathered from the members' own records, and the series may have further members that aren't given here. A pair of members is compared in the methods that have both. The methods disagree on it if two put it in opposite orders, each by more than any stated margin, and it's otherwise too close to tell if one is within that margin. Signs are counted likewise. A percentage is null where the mean size is within the margin. Agreement between methods doesn't show that they're right.", "quantities": [{"quantity": "the barrier from the lowest earlier minimum on the surface to the saddle, in eV", "methods_and_checks": ["A model of a step in thermal atomic layer etching. Materials and reagents are varied systematically, so this pair needn't be a known or workable etch. A star marks what is bound to the surface. Each gas is the one written molecule, though some would condense or form dimers, as those of Al and Ga do strongly. Plane-wave PAW DFT on slabs in the DFT code, with no zero-point terms. A learned potential proposed the structures, r²SCAN+rVV10 converged them, and any other method is a single point on those. This sort missed our check against the temperatures at which chlorosilanes begin to exchange Cl for F on fluoride powders, which tests only an order. Over 14 cases, the path's highest point over the free reagent in r²SCAN+rVV10 put 16 of 22 like pairs (73%) in the measured order, where the mark was 75% and chance gives 50%. No other reagent or sort of surface was tested. Si(CH₃)₄, which doesn't react, lay above SiCl₄ on 5 of the 5 fluorides that have both values, where the mark was 5 of 6. No single step's measured barrier was found. RPBE has no dispersion term, so can put a state that dispersion binds, as it does a large adsorbed molecule, far too high. The methods' agreement is therefore also counted without it. A search with twice the effort and another seed led DFT to a highest saddle or a product over 0.1 eV lower in 8 of 28 repeated cases (by up to 1.19 eV), and to another sort of outcome in 3. On bare oxides alone, it found a lower one in 4 of 7. "], "members": [{"member": "CH₃", "note": "F* + Al(CH₃)₃ → CH₃* + AlF(CH₃)₂. Al goes to a terminal F of the same Sc atom. The path starts after a move of one of the surface's F, whose barrier is unknown. In r²SCAN+rVV10 this path's own products lie 2.0 eV above the saddle. No path was converged up to one of its minima, so a higher saddle may lie there. Its own record lists a doubt.", "r²SCAN+rVV10": 0.52, "HSE06-D3(BJ)": 0.6, "rev-vdW-DF2": 0.56, "RPBE": 0.7, "ωB97M-V": 0.53}, {"member": "Cl", "note": "F* + AlCl(CH₃)₂ → Cl* + AlF(CH₃)₂. Al goes to a terminal F of the same Sc atom. The Al–F bond is already made at the path's start, and its forming may have a barrier. In r²SCAN+rVV10 this path's own products lie 1.7 eV above the saddle.", "r²SCAN+rVV10": 0.48, "HSE06-D3(BJ)": 0.67, "rev-vdW-DF2": 0.58, "RPBE": 0.82, "ωB97M-V": 0.44}], "agreement": {"margin": 0.03, "all methods but RPBE": {"on_each_member's_sign": {"agree": 2, "disagree": 0}, "on_each_pair's_order": {"agree": 0, "disagree": 1}}, "all methods": {"on_each_member's_sign": {"agree": 2, "disagree": 0}, "on_each_pair's_order": {"agree": 0, "disagree": 1}}, "HSE06-D3(BJ) against r²SCAN+rVV10": {"on_each_member's_sign": {"agree": 2, "disagree": 0}, "on_each_pair's_order": {"agree": 0, "disagree": 1}, "mean_difference": 0.135, "mean_absolute_difference_as_percent_of_the_mean_size": 27.0, "mean_absolute_difference_in_changes_between_members_as_percent_of_their_mean_size": 275.0}, "rev-vdW-DF2 against r²SCAN+rVV10": {"on_each_member's_sign": {"agree": 2, "disagree": 0}, "on_each_pair's_order": {"agree": 0, "disagree": 0, "too_close_to_tell": 1}, "mean_difference": 0.07, "mean_absolute_difference_as_percent_of_the_mean_size": 14.0, "mean_absolute_difference_in_changes_between_members_as_percent_of_their_mean_size": 150.0}, "ωB97M-V against r²SCAN+rVV10": {"on_each_member's_sign": {"agree": 2, "disagree": 0}, "on_each_pair's_order": {"agree": 1, "disagree": 0}, "mean_difference": -0.015, "mean_absolute_difference_as_percent_of_the_mean_size": 5.0, "mean_absolute_difference_in_changes_between_members_as_percent_of_their_mean_size": 125.0}, "RPBE against r²SCAN+rVV10": {"on_each_member's_sign": {"agree": 2, "disagree": 0}, "on_each_pair's_order": {"agree": 0, "disagree": 1}, "mean_difference": 0.26, "mean_absolute_difference_as_percent_of_the_mean_size": 52.0, "mean_absolute_difference_in_changes_between_members_as_percent_of_their_mean_size": 400.0}}}, {"quantity": "the largest rise on the whole way from the reactants to the products, any desorption included, in eV", "methods_and_checks": ["A model of a step in thermal atomic layer etching. Materials and reagents are varied systematically, so this pair needn't be a known or workable etch. A star marks what is bound to the surface. Each gas is the one written molecule, though some would condense or form dimers, as those of Al and Ga do strongly. Plane-wave PAW DFT on slabs in the DFT code, with no zero-point terms. A learned potential proposed the structures, r²SCAN+rVV10 converged them, and any other method is a single point on those. This sort missed our check against the temperatures at which chlorosilanes begin to exchange Cl for F on fluoride powders, which tests only an order. Over 14 cases, the path's highest point over the free reagent in r²SCAN+rVV10 put 16 of 22 like pairs (73%) in the measured order, where the mark was 75% and chance gives 50%. No other reagent or sort of surface was tested. Si(CH₃)₄, which doesn't react, lay above SiCl₄ on 5 of the 5 fluorides that have both values, where the mark was 5 of 6. No single step's measured barrier was found. RPBE has no dispersion term, so can put a state that dispersion binds, as it does a large adsorbed molecule, far too high. The methods' agreement is therefore also counted without it. A search with twice the effort and another seed led DFT to a highest saddle or a product over 0.1 eV lower in 8 of 28 repeated cases (by up to 1.19 eV), and to another sort of outcome in 3. On bare oxides alone, it found a lower one in 4 of 7. "], "members": [{"member": "CH₃", "note": "F* + Al(CH₃)₃ → CH₃* + AlF(CH₃)₂. Al goes to a terminal F of the same Sc atom. The path starts after a move of one of the surface's F, whose barrier is unknown. In r²SCAN+rVV10 this path's own products lie 2.0 eV above the saddle. No path was converged up to one of its minima, so a higher saddle may lie there. Its own record lists a doubt.", "r²SCAN+rVV10": 2.5, "HSE06-D3(BJ)": 2.36, "rev-vdW-DF2": 2.06, "RPBE": 1.1, "ωB97M-V": 2.49}, {"member": "Cl", "note": "F* + AlCl(CH₃)₂ → Cl* + AlF(CH₃)₂. Al goes to a terminal F of the same Sc atom. The Al–F bond is already made at the path's start, and its forming may have a barrier. In r²SCAN+rVV10 this path's own products lie 1.7 eV above the saddle.", "r²SCAN+rVV10": 2.56, "HSE06-D3(BJ)": 2.48, "rev-vdW-DF2": 2.16, "RPBE": 1.37, "ωB97M-V": 2.54}], "agreement": {"margin": 0.03, "all methods but RPBE": {"on_each_member's_sign": {"agree": 2, "disagree": 0}, "on_each_pair's_order": {"agree": 1, "disagree": 0}}, "all methods": {"on_each_member's_sign": {"agree": 2, "disagree": 0}, "on_each_pair's_order": {"agree": 1, "disagree": 0}}, "HSE06-D3(BJ) against r²SCAN+rVV10": {"on_each_member's_sign": {"agree": 2, "disagree": 0}, "on_each_pair's_order": {"agree": 1, "disagree": 0}, "mean_difference": -0.11, "mean_absolute_difference_as_percent_of_the_mean_size": 4.3, "mean_absolute_difference_in_changes_between_members_as_percent_of_their_mean_size": 100.0}, "rev-vdW-DF2 against r²SCAN+rVV10": {"on_each_member's_sign": {"agree": 2, "disagree": 0}, "on_each_pair's_order": {"agree": 1, "disagree": 0}, "mean_difference": -0.42, "mean_absolute_difference_as_percent_of_the_mean_size": 16.6, "mean_absolute_difference_in_changes_between_members_as_percent_of_their_mean_size": 66.7}, "ωB97M-V against r²SCAN+rVV10": {"on_each_member's_sign": {"agree": 2, "disagree": 0}, "on_each_pair's_order": {"agree": 1, "disagree": 0}, "mean_difference": -0.015, "mean_absolute_difference_as_percent_of_the_mean_size": 0.6, "mean_absolute_difference_in_changes_between_members_as_percent_of_their_mean_size": 16.7}, "RPBE against r²SCAN+rVV10": {"on_each_member's_sign": {"agree": 2, "disagree": 0}, "on_each_pair's_order": {"agree": 1, "disagree": 0}, "mean_difference": -1.29, "mean_absolute_difference_as_percent_of_the_mean_size": 51.2, "mean_absolute_difference_in_changes_between_members_as_percent_of_their_mean_size": 350.0}}}, {"quantity": "the saddle's energy from the gas, in eV", "methods_and_checks": ["A model of a step in thermal atomic layer etching. Materials and reagents are varied systematically, so this pair needn't be a known or workable etch. A star marks what is bound to the surface. Each gas is the one written molecule, though some would condense or form dimers, as those of Al and Ga do strongly. Plane-wave PAW DFT on slabs in the DFT code, with no zero-point terms. A learned potential proposed the structures, r²SCAN+rVV10 converged them, and any other method is a single point on those. This sort missed our check against the temperatures at which chlorosilanes begin to exchange Cl for F on fluoride powders, which tests only an order. Over 14 cases, the path's highest point over the free reagent in r²SCAN+rVV10 put 16 of 22 like pairs (73%) in the measured order, where the mark was 75% and chance gives 50%. No other reagent or sort of surface was tested. Si(CH₃)₄, which doesn't react, lay above SiCl₄ on 5 of the 5 fluorides that have both values, where the mark was 5 of 6. No single step's measured barrier was found. RPBE has no dispersion term, so can put a state that dispersion binds, as it does a large adsorbed molecule, far too high. The methods' agreement is therefore also counted without it. A search with twice the effort and another seed led DFT to a highest saddle or a product over 0.1 eV lower in 8 of 28 repeated cases (by up to 1.19 eV), and to another sort of outcome in 3. On bare oxides alone, it found a lower one in 4 of 7. "], "members": [{"member": "CH₃", "note": "F* + Al(CH₃)₃ → CH₃* + AlF(CH₃)₂. Al goes to a terminal F of the same Sc atom. The path starts after a move of one of the surface's F, whose barrier is unknown. In r²SCAN+rVV10 this path's own products lie 2.0 eV above the saddle. No path was converged up to one of its minima, so a higher saddle may lie there. Its own record lists a doubt.", "r²SCAN+rVV10": -1.45, "HSE06-D3(BJ)": -1.2, "rev-vdW-DF2": -0.96, "RPBE": 0.29, "ωB97M-V": -1.38}, {"member": "Cl", "note": "F* + AlCl(CH₃)₂ → Cl* + AlF(CH₃)₂. Al goes to a terminal F of the same Sc atom. The Al–F bond is already made at the path's start, and its forming may have a barrier. In r²SCAN+rVV10 this path's own products lie 1.7 eV above the saddle.", "r²SCAN+rVV10": -1.88, "HSE06-D3(BJ)": -1.57, "rev-vdW-DF2": -1.35, "RPBE": -0.07, "ωB97M-V": -1.89}], "agreement": {"margin": 0.03, "all methods but RPBE": {"on_each_member's_sign": {"agree": 2, "disagree": 0}, "on_each_pair's_order": {"agree": 1, "disagree": 0}}, "all methods": {"on_each_member's_sign": {"agree": 1, "disagree": 1}, "on_each_pair's_order": {"agree": 1, "disagree": 0}}, "HSE06-D3(BJ) against r²SCAN+rVV10": {"on_each_member's_sign": {"agree": 2, "disagree": 0}, "on_each_pair's_order": {"agree": 1, "disagree": 0}, "mean_difference": 0.28, "mean_absolute_difference_as_percent_of_the_mean_size": 16.8, "mean_absolute_difference_in_changes_between_members_as_percent_of_their_mean_size": 14.0}, "rev-vdW-DF2 against r²SCAN+rVV10": {"on_each_member's_sign": {"agree": 2, "disagree": 0}, "on_each_pair's_order": {"agree": 1, "disagree": 0}, "mean_difference": 0.51, "mean_absolute_difference_as_percent_of_the_mean_size": 30.6, "mean_absolute_difference_in_changes_between_members_as_percent_of_their_mean_size": 9.3}, "ωB97M-V against r²SCAN+rVV10": {"on_each_member's_sign": {"agree": 2, "disagree": 0}, "on_each_pair's_order": {"agree": 1, "disagree": 0}, "mean_difference": 0.03, "mean_absolute_difference_as_percent_of_the_mean_size": 2.4, "mean_absolute_difference_in_changes_between_members_as_percent_of_their_mean_size": 18.6}, "RPBE against r²SCAN+rVV10": {"on_each_member's_sign": {"agree": 1, "disagree": 1}, "on_each_pair's_order": {"agree": 1, "disagree": 0}, "mean_difference": 1.77, "mean_absolute_difference_as_percent_of_the_mean_size": 106.6, "mean_absolute_difference_in_changes_between_members_as_percent_of_their_mean_size": 16.3}}}, {"quantity": "the adsorption energy, in eV", "methods_and_checks": ["A model of a step in thermal atomic layer etching. Materials and reagents are varied systematically, so this pair needn't be a known or workable etch. A star marks what is bound to the surface. Each gas is the one written molecule, though some would condense or form dimers, as those of Al and Ga do strongly. Plane-wave PAW DFT on slabs in the DFT code, with no zero-point terms. A learned potential proposed the structures, r²SCAN+rVV10 converged them, and any other method is a single point on those. This sort missed our check against the temperatures at which chlorosilanes begin to exchange Cl for F on fluoride powders, which tests only an order. Over 14 cases, the path's highest point over the free reagent in r²SCAN+rVV10 put 16 of 22 like pairs (73%) in the measured order, where the mark was 75% and chance gives 50%. No other reagent or sort of surface was tested. Si(CH₃)₄, which doesn't react, lay above SiCl₄ on 5 of the 5 fluorides that have both values, where the mark was 5 of 6. No single step's measured barrier was found. RPBE has no dispersion term, so can put a state that dispersion binds, as it does a large adsorbed molecule, far too high. The methods' agreement is therefore also counted without it. A search with twice the effort and another seed led DFT to a highest saddle or a product over 0.1 eV lower in 8 of 28 repeated cases (by up to 1.19 eV), and to another sort of outcome in 3. On bare oxides alone, it found a lower one in 4 of 7. "], "members": [{"member": "CH₃", "note": "F* + Al(CH₃)₃ → CH₃* + AlF(CH₃)₂. The gas is bound as an adduct, by its Al to the surface's F. Its own record lists a doubt.", "r²SCAN+rVV10": -1.97, "HSE06-D3(BJ)": -1.8, "rev-vdW-DF2": -1.52, "RPBE": -0.41, "ωB97M-V": -1.9}, {"member": "Cl", "note": "F* + AlCl(CH₃)₂ → Cl* + AlF(CH₃)₂. The gas is bound as an adduct, by its Al to the surface's F.", "r²SCAN+rVV10": -2.36, "HSE06-D3(BJ)": -2.24, "rev-vdW-DF2": -1.93, "RPBE": -0.89, "ωB97M-V": -2.33}], "agreement": {"margin": 0.03, "all methods but RPBE": {"on_each_member's_sign": {"agree": 2, "disagree": 0}, "on_each_pair's_order": {"agree": 1, "disagree": 0}}, "all methods": {"on_each_member's_sign": {"agree": 2, "disagree": 0}, "on_each_pair's_order": {"agree": 1, "disagree": 0}}, "HSE06-D3(BJ) against r²SCAN+rVV10": {"on_each_member's_sign": {"agree": 2, "disagree": 0}, "on_each_pair's_order": {"agree": 1, "disagree": 0}, "mean_difference": 0.145, "mean_absolute_difference_as_percent_of_the_mean_size": 6.7, "mean_absolute_difference_in_changes_between_members_as_percent_of_their_mean_size": 12.8}, "rev-vdW-DF2 against r²SCAN+rVV10": {"on_each_member's_sign": {"agree": 2, "disagree": 0}, "on_each_pair's_order": {"agree": 1, "disagree": 0}, "mean_difference": 0.44, "mean_absolute_difference_as_percent_of_the_mean_size": 20.3, "mean_absolute_difference_in_changes_between_members_as_percent_of_their_mean_size": 5.1}, "ωB97M-V against r²SCAN+rVV10": {"on_each_member's_sign": {"agree": 2, "disagree": 0}, "on_each_pair's_order": {"agree": 1, "disagree": 0}, "mean_difference": 0.05, "mean_absolute_difference_as_percent_of_the_mean_size": 2.3, "mean_absolute_difference_in_changes_between_members_as_percent_of_their_mean_size": 10.3}, "RPBE against r²SCAN+rVV10": {"on_each_member's_sign": {"agree": 2, "disagree": 0}, "on_each_pair's_order": {"agree": 1, "disagree": 0}, "mean_difference": 1.51, "mean_absolute_difference_as_percent_of_the_mean_size": 70.0, "mean_absolute_difference_in_changes_between_members_as_percent_of_their_mean_size": 23.1}}}, {"quantity": "the reaction energy, in eV", "methods_and_checks": ["A model of a step in thermal atomic layer etching. Materials and reagents are varied systematically, so this pair needn't be a known or workable etch. A star marks what is bound to the surface. Each gas is the one written molecule, though some would condense or form dimers, as those of Al and Ga do strongly. Plane-wave PAW DFT on slabs in the DFT code, with no zero-point terms. A learned potential proposed the structures, r²SCAN+rVV10 converged them, and any other method is a single point on those. This sort missed our check against the temperatures at which chlorosilanes begin to exchange Cl for F on fluoride powders, which tests only an order. Over 14 cases, the path's highest point over the free reagent in r²SCAN+rVV10 put 16 of 22 like pairs (73%) in the measured order, where the mark was 75% and chance gives 50%. No other reagent or sort of surface was tested. Si(CH₃)₄, which doesn't react, lay above SiCl₄ on 5 of the 5 fluorides that have both values, where the mark was 5 of 6. No single step's measured barrier was found. RPBE has no dispersion term, so can put a state that dispersion binds, as it does a large adsorbed molecule, far too high. The methods' agreement is therefore also counted without it. A search with twice the effort and another seed led DFT to a highest saddle or a product over 0.1 eV lower in 8 of 28 repeated cases (by up to 1.19 eV), and to another sort of outcome in 3. On bare oxides alone, it found a lower one in 4 of 7. "], "members": [{"member": "CH₃", "note": "F* + Al(CH₃)₃ → CH₃* + AlF(CH₃)₂. Its own record lists a doubt.", "r²SCAN+rVV10": 0.53, "HSE06-D3(BJ)": 0.5, "rev-vdW-DF2": 0.53, "RPBE": 0.56, "ωB97M-V": 0.49}, {"member": "Cl", "note": "F* + AlCl(CH₃)₂ → Cl* + AlF(CH₃)₂.", "r²SCAN+rVV10": -0.17, "HSE06-D3(BJ)": -0.1, "rev-vdW-DF2": -0.11, "RPBE": 0.11, "ωB97M-V": -0.23}], "agreement": {"margin": 0.03, "all methods but RPBE": {"on_each_member's_sign": {"agree": 2, "disagree": 0}, "on_each_pair's_order": {"agree": 1, "disagree": 0}}, "all methods": {"on_each_member's_sign": {"agree": 1, "disagree": 1}, "on_each_pair's_order": {"agree": 1, "disagree": 0}}, "HSE06-D3(BJ) against r²SCAN+rVV10": {"on_each_member's_sign": {"agree": 2, "disagree": 0}, "on_each_pair's_order": {"agree": 1, "disagree": 0}, "mean_difference": 0.02, "mean_absolute_difference_as_percent_of_the_mean_size": 14.3, "mean_absolute_difference_in_changes_between_members_as_percent_of_their_mean_size": 14.3}, "rev-vdW-DF2 against r²SCAN+rVV10": {"on_each_member's_sign": {"agree": 2, "disagree": 0}, "on_each_pair's_order": {"agree": 1, "disagree": 0}, "mean_difference": 0.03, "mean_absolute_difference_as_percent_of_the_mean_size": 8.6, "mean_absolute_difference_in_changes_between_members_as_percent_of_their_mean_size": 8.6}, "ωB97M-V against r²SCAN+rVV10": {"on_each_member's_sign": {"agree": 2, "disagree": 0}, "on_each_pair's_order": {"agree": 1, "disagree": 0}, "mean_difference": -0.05, "mean_absolute_difference_as_percent_of_the_mean_size": 14.3, "mean_absolute_difference_in_changes_between_members_as_percent_of_their_mean_size": 2.9}, "RPBE against r²SCAN+rVV10": {"on_each_member's_sign": {"agree": 1, "disagree": 1}, "on_each_pair's_order": {"agree": 1, "disagree": 0}, "mean_difference": 0.155, "mean_absolute_difference_as_percent_of_the_mean_size": 44.3, "mean_absolute_difference_in_changes_between_members_as_percent_of_their_mean_size": 35.7}}}]}